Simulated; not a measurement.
{"formula": "Hf2ZrO", "space_group": "Pnna", "property": "orbital make-up of the electronic states", "method": {"name": "r²SCAN, with Löwdin's projections of the states", "program": "our DFT code", "known_error": "In our tests on 61 crystals, our DFT code and VASP agreed within 0.05 eV on a centre and 1 point on a share nine times in ten, but another choice of orbitals often changes a share by 10 to 60% of itself, and typically moves a centre by 0.1 eV, or by 0.3 for an early metal's d and 0.7 for a metal's p."}, "notes": ["Our DFT code projects the states on free atoms' orbitals, made orthogonal by Löwdin's method, and our own script averages over energy, so counts and shares are approximate.", "A shell's centre is the mean energy of the middle 80% of its filled states, over all its element's atoms, and its marks are the means around their 10% and 90% points. Its count includes its share of the bonds, so a formally empty shell has one too.", "What a shell has below the lowest energy that is counted, as in the 2s bands of N, O and F, is left out, so its count can be short.", "Energies are from the Fermi level, and states are counted down to −12 eV. A shell may have gaps between its marks, so its centre is a mean and needn't be a level. Weight in a distant band can pull a mark far out, and the centre too.", "Densities of states are of both spins, and are converged to about 5%, except beside narrow peaks and in dips. Those at the Fermi level are averaged over about 0.1 eV, so beside a steep edge they take in its tail.", "The rest of the states lies in shells that aren't named, such as most elements' outer s, or in no orbital, as between the atoms. Most metals' empty p shells aren't projected on, so their neighbours' counts and shares take in part of that weight.", "These states are calculated without spin–orbit coupling, which would split Hf 5d."], "caution": "The crystal's structure or ground state is in some doubt; see the notes after the results.", "structure": {"cell": {"a": 5.562, "b": 5.134, "c": 9.788}, "sites": [["Hf", "8e", 0.0781, 0.2402, 0.0814], ["Zr", "4d", 0.5859, 0.25, 0.25], ["O", "4c", 0.25, 0, 0.5777]], "relaxed_in": "r²SCAN", "starting_structure": "a calculated one from the Alexandria database"}, "values": {"filled_shells": {"Hf 5d": {"electrons_per_atom": 2.8, "centre_eV": -1.89, "lower_mark_eV": -6.2, "upper_mark_eV": -0.5}, "Zr 4d": {"electrons_per_atom": 2.9, "centre_eV": -1.76, "lower_mark_eV": -5.5, "upper_mark_eV": -0.5}, "O 2p": {"electrons_per_atom": 4.8, "centre_eV": -7.38, "lower_mark_eV": -8.0, "upper_mark_eV": -5.5}}, "states_at_the_fermi_level_per_eV_per_atom": 0.41, "mean_states_per_eV_per_atom_in_ranges_from_the_fermi_level": {"−1.5 to 0 eV": 0.76, "−0.3 to 0 eV": 0.42, "0 to 0.3 eV": 0.37, "0 to 1.5 eV": 0.66}, "shares_at_the_fermi_level_percent": {"Hf 5d": 58, "Zr 4d": 30, "O 2p": 2, "the rest": 10}, "states_at_the_fermi_level_per_eV_per_atom_of_its_element": {"Hf 5d": 0.48, "Zr 4d": 0.5, "O 2p": 0.03}}, "ground_state": {"method": "r²SCAN", "program": "our DFT code", "energy_above_hull_meV_per_atom": 15, "magnetic_order": "none"}, "notes_on_the_results": {"notes": ["Within 1.5 eV of the Fermi level the density of states, per eV and atom and averaged over about 0.1 eV, is highest (1.16) at −1.45 eV. It stays above half of that from −2.53 to −0.63 eV, which reaches beyond those 1.5 eV. Within 1.5 eV of the Fermi level it is lowest (0.37) at +0.15 eV.", "The remaining notes are on the crystal's structure and ground state.", "Another structure of this formula, one from Alexandria in space group Cc, lies 8 meV per atom below the crystal."]}, "run_times": {"this_property": ["Our DFT code, r²SCAN single point with density of states (16 atoms, 196 k-points, 1,092-point k-mesh for the density of states): 60 s on 16 vCPUs (AMD EPYC)."]}}